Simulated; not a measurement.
{"formula": "La3MgO", "space_group": "Pm-3m", "property": "electric field gradients and quadrupole couplings", "method": {"name": "r²SCAN+rVV10", "program": "dft", "known_error": "In our tests on 74 crystals, 83 quadrupole couplings of various elements lay typically 10% from the measured ones, and within 25% four times in five, though small ones can be far off."}, "notes": ["The gradients are for atoms at rest. Vzz is the tensor's principal value of largest size. A coupling is the size of eQVzz/h, for the isotope's tabulated quadrupole moment Q (Stone, IAEA, INDC(NDS)-0833, 2021)."], "values": {"sites": {"La": {"Vzz_1e21_V_per_m2": -13.3, "asymmetry": 0.0, "Vzz_axis": "along ⟨100⟩ (towards a neighbouring O)", "isotope": "139La", "quadrupole_coupling_size_MHz": 66.1, "highest_NQR_line_MHz": 14.2}, "Mg": {"Vzz_1e21_V_per_m2": 0.0}, "O": {"Vzz_1e21_V_per_m2": 0.0}}}, "structure": {"cell": {"a": 5.1}, "sites": [["La", "3c", 0, 0.5, 0.5], ["Mg", "1a", 0, 0, 0], ["O", "1b", 0.5, 0.5, 0.5]], "relaxed_in": "r²SCAN+rVV10", "starting_structure": "a calculated one from the Alexandria database"}, "ground_state": {"method": "r²SCAN+rVV10", "program": "dft", "energy_above_hull_meV_per_atom": 0, "magnetic_order": "none"}, "notes_on_the_results": {"notes": ["Among the atoms of La, Vzz lies along 3 different directions."]}, "run_times": {"this_property": ["r²SCAN+rVV10 single point with electric field gradients, 2 runs (5 atoms): 11 s (3,456 k-points) and 12 s (1,458 k-points) on 4 vCPUs (AMD EPYC)."]}}